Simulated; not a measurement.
{"formula": "ErSi2", "space_group": "P6/mmm", "property": "relaxed structure and ground state", "method": {"name": "r²SCAN", "program": "our DFT code", "in_general": "The crystal is relaxed with density functional theory in our DFT code, a plane-wave PAW code, using r²SCAN, a meta-GGA functional, with spin. DFT starts from a learned potential's guess (PET-MAD or PET-OMat) where that lies near the starting structure, and from the starting structure too where the guess goes far. A few collinear magnetic orders are tried wherever a moment survives, and the relaxation keeps the starting symmetry unless such an order lowers it. All this is at 0 K, for perfectly ordered crystals, without zero-point energy, spin–orbit coupling, a Hubbard U or long-range dispersion forces.", "caveats": ["Holding 4f in the core leaves false steps in formation energy. Beyond La's own error against measurement, our sesquioxides in plain r²SCAN are bound too weakly by 0.4 eV for each Pr, 0.25 for Nd and 0.1 for Sm, and too strongly by up to 0.1 for Tb to Er and 0.2 for Tm.", "The steps are smaller in alloys. The energy above competing phases mostly cancels these steps. A frozen 4f shell overstates the lanthanides' contraction. In our r²SCAN tests against measured cells, insulators' volumes were typically 2% too large with Pr or Nd and 1 to 2% too small with Dy to Tm, against 0.5% too large with Y, La or Lu.", "The real crystal lacks some of its Si. This is the ideal structure, with none missing.", "Our PAW files hold the 4f electrons of Er in the core, as those of a trivalent ion, so its 4f moments and levels are left out unless a method treats that shell by name."]}, "notes": ["Er is calculated as trivalent, with its 4f electrons held in the core, so their moment and levels are left out. Its PAW file is pslibrary's, regenerated by Quantum ESPRESSO 7.5's atomic code with an added f projector that was set by agreement with VASP.", "Holding 4f in the core leaves false steps in formation energy. Beyond La's own error against measurement, our sesquioxides in plain r²SCAN are bound too weakly by 0.4 eV for each Pr, 0.25 for Nd and 0.1 for Sm, and too strongly by up to 0.1 for Tb to Er and 0.2 for Tm. Gd's and Lu's, with 4f in the valence, are 0.15 and 0.2 too weak on that scale. The steps are smaller in alloys. The energy above competing phases mostly cancels these steps. A frozen 4f shell overstates the lanthanides' contraction. In our r²SCAN tests against measured cells, insulators' volumes were typically 2% too large with Pr or Nd and 1 to 2% too small with Dy to Tm, against 0.5% too large with Y, La or Lu."], "structure": {"cell": {"a": 4.053, "c": 3.898}, "sites": [["Er", "1a", 0, 0, 0], ["Si", "2d", "1/3", "2/3", 0.5]], "relaxed_in": "r²SCAN", "starting_structure": "a calculated one from the Materials Project", "before_relaxation": {"space_group": "P6/mmm", "cell": {"a": 4.07, "c": 3.862}, "sites": [["Er", "1a", 0, 0, 0], ["Si", "2d", "1/3", "2/3", 0.5]]}}, "values": {"volume_Å3_per_atom": 18.49, "density_g_per_cm3": 6.69, "band_gap_eV": 0.0, "magnetic_order_without_4f_moments": "none"}, "notes_on_the_results": {"notes": ["Relaxed ErSi₂: space group P6/mmm, 3 atoms in the primitive cell, 18.49 Å³ per atom, 6.69 g/cm³", "Neighbours: Er has 12 Si at 3.05 Å. Si has 3 Si at 2.34 Å and 6 Er at 3.05 Å. The shortest Er–Er distance is 3.90 Å.", "Formation energy: −0.522 eV per atom, from hcp Er (space group P6_3/mmc; taken without spin, though weak 5d moments would lower it by about 20 meV per atom) and Si (space group Fd-3m).", "Magnetism: no moments. No lower state came from starting with parallel or opposed spins. Er's 4f moment is left out, since its 4f electrons are held in the core.", "Band gap (r²SCAN): none, so it is a metal. The density of states at the Fermi level, averaged over about 0.1 eV, is 0.60 per eV per atom."]}, "run_times": {"this_calculation": ["The learned potential PET-OMat, first guess at the structure, which DFT may not use (3 atoms): 8 s on 4 vCPUs (AMD EPYC).", "Our DFT code, r²SCAN single point, 11 runs: from 4 s (3 atoms, 6×6×6 k-mesh, spin-polarised) to 15 s (6 atoms, 500 k-points, spin-polarised, light settings) on 4 vCPUs, summing to 85 s.", "Our DFT code, r²SCAN relaxation, 2 runs (3 atoms, 6 steps): 7 s (810 k-points) and 18 s (4,352 k-points) on 4 vCPUs (Intel Xeon).", "Our DFT code, r²SCAN single point with band energies (3 atoms, 10×10×10 k-mesh, bands at 288 k-points): 8 s on 4 vCPUs (Intel Xeon).", "Together these used 8.4 vCPU-minutes."]}}